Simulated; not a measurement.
{"material": "amorphous SiO₂/largely crystalline HfO₂ with an oxide layer of 50% Gd and 50% Ge", "family": "dipole layers between amorphous silica and largely crystalline hafnia", "design": {"dopant": "Ge", "codopant": "Gd", "share": 50}, "added_cations_1e14_per_cm2": {"Gd": 3.63, "Ge": 3.63}, "method": "Learned potentials made this structure. NEP89 quenched the two films, and PET-MAD relaxed them, and then, with every mass set to 25 u, melted the middle of the stack at 5000 K, held it at 3200 K for 4.5 ps, cooled it to 1400 K in 9 ps and then to 100 K, and relaxed it. r²SCAN in VASP at 420 eV (PAW, Γ point, dipole correction) then relaxed it for up to 12 steps, towards 0.12 eV/Å. Atoms tagged 0 stayed where the potentials put them, and those tagged 2 moved as one body. A threshold shift is the vacuum step of a blank, which is the same stack with a layer of HfO₂, less this stack's. The learned potential is poor for open 4f shells, so it melted Y in place of Gd, and only the DFT relaxation tells the two apart. There Gd is trivalent, with its 4f electrons held in the core, so their levels are left out of the gap. Our DFT code has no PAW file of Eu, Gd or Yb with 4f in the core, so VASP calculated these cells. The undoped ones are our DFT code's.", "check_against_measurements": "This method missed its check: for six elements, differences between mean shifts were 0.32 V off, where 0.25 was allowed and predicting no change gives 0.44. That supports a large change's direction, and not its size. The other quantities are unchecked. Measured with Gd alone, in other stacks: about −0.35 V from a cap of unknown dose, though +0.11 V without the gate's silicon overlayer (Caraveo-Frescas et al., Applied Physics Letters, 2012). No measured shift was compared for Ge.", "limits": "There is no silicon channel, gate metal or fixed charge, and the layer was put at the interface by hand. The potentials have no explicit long-range electrostatics. PET-MAD's energies favour large dipoles more than r²SCAN's do, so it probably exaggerates differences between layers. The slab's free faces can set its gap. The melt's height is fixed by an assumed volume for each oxide, which the added thickness mostly repeats.", "note": "This is one small glass. Its step scatters from glass to glass by 0.6 to 1.2 V, depending on the layer, so only the mean of many is a prediction. A state's shares are of its weight inside VASP's PAW spheres, and another division would give other shares.", "zero_of_the_shifts": "The blank only adds HfO₂ to HfO₂, which should shift nothing, yet its vacuum step lies 0.26 ± 0.05 V from that of the stack with no layer, for an unknown cause. So the zero of these shifts is unsure by about that much, and those from the blank were mostly more negative than the measured ones.", "threshold_shift_of_all_cells_V": {"mean": -0.28, "standard_error": 0.069, "cells": 125, "mean_from_the_stack_with_no_layer": -0.024}, "r2SCAN": {"vacuum_step_hafnia_less_silica_eV": -1.087, "slab_gap_eV": 3.949, "highest_filled_state_shares": {"O": 0.94, "Si": 0.0, "Hf": 0.06, "Ge": 0.0, "Gd": 0.01}, "lowest_empty_state_shares": {"O": 0.27, "Si": 0.01, "Hf": 0.54, "Ge": 0.07, "Gd": 0.11}, "threshold_shift_V": -0.003, "largest_force_left_eV_per_angstrom": 0.468, "dopants": {"Gd": {"effective_coordination_number": 4.67, "oxygen_bond_angstrom": 2.274, "share_of_its_oxygens_on_Si": 0.17, "share_of_its_oxygens_on_Hf": 0.89}, "Ge": {"effective_coordination_number": 3.98, "oxygen_bond_angstrom": 1.757, "share_of_its_oxygens_on_Si": 0.21, "share_of_its_oxygens_on_Hf": 0.64}}, "Si_O_Si_bridges": 45, "oxygens_on_one_Si": 6, "O_O_bonds": 0}, "structure_from_the_learned_potentials": {"cell_angstrom": [10.5, 10.5, 29.0], "elements": "O O O Si O O Si Si O O O O O O Si O O Si Si O O O Si O O Si Si Si Si O O O Si Si O O O O O O O O O Si O Si O O O O O O Si Si Si O Si O Si O Si O O Si O Si Si O O O O O O O Hf Hf O O O Hf O O O Hf O Hf Hf O O O O Hf O Hf O O Hf O Hf O Hf O O Hf O Hf O O O O O O Hf O O O O Hf Hf Hf O O O O O Hf O Hf O O O Hf Hf Hf O O Hf O Hf O O O O O O Ge O O Gd Ge O Gd O Gd O O O O O O Ge O O O Gd Ge", "tags": "0101010001001100011110011111000000101000011100110011001110000000111100112121111221111222211111112111122221221222211122112221111212112112212211211111111111111111111111", "positions_angstrom": [[1.491, 1.993, 8.652], [10.226, 4.698, 9.604], [9.067, 2.102, 5.146], [6.871, 8.863, 10.359], [9.126, 8.83, 7.304], [2.98, 6.282, 14.991], [10.117, 4.784, 8.028], [3.852, 3.66, 6.315], [1.049, 8.034, 7.37], [5.519, 8.628, 9.556], [8.272, 7.332, 5.303], [5.706, 0.946, 7.873], [7.356, 2.135, 9.635], [0.219, 10.203, 8.699], [5.2, 6.271, 6.93], [8.322, 10.027, 5.108], [3.523, 3.583, 7.875], [0.577, 0.982, 9.542], [2.281, 3.843, 11.801], [3.344, 4.779, 12.57], [9.54, 8.875, 11.856], [2.605, 4.09, 5.403], [10.39, 8.672, 8.306], [3.699, 1.726, 9.893], [9.63, 6.218, 11.66], [8.394, 2.232, 10.876], [5.934, 9.25, 13.328], [9.946, 4.723, 11.194], [1.323, 4.971, 5.777], [8.034, 4.657, 5.5], [4.728, 7.453, 5.924], [4.507, 6.543, 8.377], [7.152, 0.854, 8.624], [3.943, 8.838, 6.22], [3.265, 8.012, 10.478], [4.949, 4.838, 6.225], [8.669, 3.744, 11.386], [9.481, 3.463, 7.324], [6.614, 1.457, 5.427], [8.233, 0.871, 7.405], [0.058, 4.29, 5.038], [7.53, 10.103, 9.558], [7.014, 2.69, 14.696], [4.137, 7.99, 9.06], [1.112, 4.947, 7.405], [1.286, 8.006, 5.758], [9.83, 1.607, 10.375], [2.486, 3.98, 10.2], [4.82, 10.1, 5.793], [6.773, 6.34, 7.191], [5.451, 3.389, 19.608], [10.298, 7.746, 9.605], [9.26, 3.594, 5.707], [5.319, 1.043, 6.283], [2.815, 2.862, 9.088], [1.508, 0.45, 10.813], [2.995, 1.09, 11.195], [9.29, 6.03, 7.388], [9.034, 8.709, 5.679], [0.013, 8.662, 5.03], [8.076, 6.075, 6.307], [2.578, 8.879, 5.369], [1.52, 6.485, 5.28], [8.101, 0.973, 5.782], [7.82, 7.566, 10.308], [3.339, 8.715, 11.983], [9.332, 7.614, 10.909], [0.722, 4.194, 12.049], [3.565, 8.89, 7.799], [4.25, 2.17, 5.887], [6.679, 9.236, 11.904], [7.908, 1.42, 12.21], [6.956, 5.385, 23.264], [8.268, 6.021, 18.434], [4.244, 5.622, 23.364], [4.48, 7.927, 19.898], [2.995, 4.658, 17.361], [8.953, 4.746, 16.016], [3.949, 3.558, 14.999], [4.361, 1.72, 23.403], [8.268, 0.271, 23.406], [9.379, 2.817, 18.78], [6.899, 3.619, 17.596], [1.486, 7.884, 15.013], [4.548, 8.324, 13.026], [7.026, 7.313, 22.577], [1.462, 3.578, 21.795], [5.322, 7.335, 23.797], [0.042, 3.502, 23.383], [4.338, 6.167, 18.838], [8.794, 8.175, 17.336], [10.414, 3.27, 16.752], [6.548, 7.303, 19.692], [8.631, 8.132, 19.432], [8.212, 1.51, 21.019], [1.133, 4.002, 15.337], [9.618, 9.093, 23.199], [2.616, 6.745, 20.544], [6.224, 5.386, 18.754], [6.091, 5.926, 16.766], [0.211, 1.073, 19.056], [8.084, 8.071, 23.97], [8.371, 6.195, 21.433], [9.234, 5.122, 22.958], [5.751, 1.969, 21.97], [2.7, 9.81, 17.616], [2.775, 2.129, 22.322], [4.954, 5.409, 21.549], [0.803, 10.276, 17.465], [2.39, 5.035, 22.801], [3.039, 0.011, 23.563], [8.543, 9.026, 21.488], [6.446, 3.891, 21.816], [5.085, 8.968, 18.111], [6.505, 8.522, 14.624], [2.114, 4.115, 19.976], [10.317, 6.782, 23.443], [4.234, 8.949, 23.033], [9.786, 6.516, 16.773], [7.344, 2.251, 19.152], [4.691, 3.67, 23.878], [5.552, 0.03, 23.524], [8.079, 3.309, 22.862], [7.642, 4.15, 20.175], [10.3, 7.081, 19.688], [9.459, 5.042, 19.651], [0.264, 5.064, 18.059], [9.445, 1.814, 22.74], [4.099, 0.889, 17.822], [0.266, 0.365, 23.351], [3.459, 9.322, 21.221], [7.044, 4.354, 15.779], [6.888, 0.129, 21.898], [2.161, 6.163, 18.663], [1.239, 7.152, 16.976], [2.937, 7.363, 23.259], [1.748, 0.233, 21.83], [5.829, 5.343, 14.203], [1.354, 6.84, 22.052], [5.859, 8.784, 21.63], [0.351, 1.811, 21.169], [0.081, 5.065, 21.382], [0.896, 8.809, 22.166], [6.182, 0.514, 19.841], [2.772, 8.209, 18.691], [5.668, 0.104, 18.197], [5.406, 2.91, 12.508], [3.734, 10.309, 11.772], [4.958, 7.323, 15.531], [2.695, 4.647, 15.628], [7.074, 0.825, 17.464], [0.307, 10.137, 12.799], [1.328, 2.332, 17.858], [3.366, 2.899, 18.723], [2.558, 2.265, 12.24], [9.553, 1.724, 16.05], [1.971, 0.457, 19.788], [10.269, 6.948, 14.919], [9.239, 10.143, 19.0], [1.958, 8.588, 12.836], [6.55, 1.812, 13.304], [3.135, 8.913, 15.88], [5.734, 0.329, 13.697], [0.291, 9.591, 14.808], [9.284, 10.171, 16.52], [4.717, 4.184, 13.525]]}, "structure_after_r2SCAN": {"cell_angstrom": [10.5, 10.5, 29.0], "elements": "O O O Si O O Si Si O O O O O O Si O O Si Si O O O Si O O Si Si Si Si O O O Si Si O O O O O O O O O Si O Si O O O O O O Si Si Si O Si O Si O Si O O Si O Si Si O O O O O O O Hf Hf O O O Hf O O O Hf O Hf Hf O O O O Hf O Hf O O Hf O Hf O Hf O O Hf O Hf O O O O O O Hf O O O O Hf Hf Hf O O O O O Hf O Hf O O O Hf Hf Hf O O Hf O Hf O O O O O O Ge O O Gd Ge O Gd O Gd O O O O O O Ge O O O Gd Ge", "tags": "0101010001001100011110011111000000101000011100110011001110000000111100112121111221111222211111112111122221221222211122112221111212112112212211211111111111111111111111", "positions_angstrom": [[1.491, 1.993, 8.652], [10.177, 4.712, 9.604], [9.067, 2.102, 5.146], [6.878, 8.834, 10.344], [9.126, 8.83, 7.304], [3.128, 5.97, 14.799], [10.117, 4.784, 8.028], [3.852, 3.66, 6.315], [1.049, 8.034, 7.37], [5.505, 8.592, 9.576], [8.272, 7.332, 5.303], [5.706, 0.946, 7.873], [7.356, 2.169, 9.588], [0.219, 10.21, 8.657], [5.2, 6.271, 6.93], [8.322, 10.027, 5.108], [3.523, 3.583, 7.875], [0.574, 0.97, 9.529], [2.285, 3.814, 11.753], [3.462, 4.683, 12.442], [9.58, 8.966, 11.845], [2.605, 4.09, 5.403], [10.39, 8.672, 8.306], [3.679, 1.681, 9.884], [9.612, 6.25, 11.655], [8.412, 2.229, 10.823], [5.881, 9.054, 13.283], [9.934, 4.75, 11.207], [1.323, 4.971, 5.777], [8.034, 4.657, 5.5], [4.728, 7.453, 5.924], [4.507, 6.543, 8.377], [7.152, 0.854, 8.624], [3.943, 8.838, 6.22], [3.204, 7.988, 10.424], [4.949, 4.838, 6.225], [8.697, 3.709, 11.435], [9.481, 3.463, 7.324], [6.614, 1.457, 5.427], [8.233, 0.871, 7.405], [0.058, 4.29, 5.038], [7.488, 10.113, 9.569], [7.096, 2.317, 14.503], [4.12, 7.982, 9.058], [1.112, 4.947, 7.405], [1.286, 8.006, 5.758], [9.83, 1.68, 10.252], [2.472, 3.964, 10.156], [4.82, 10.1, 5.793], [6.773, 6.34, 7.191], [5.619, 2.897, 19.3], [10.34, 7.771, 9.618], [9.26, 3.594, 5.707], [5.319, 1.043, 6.283], [2.822, 2.832, 9.076], [1.456, 0.438, 10.818], [2.95, 1.044, 11.182], [9.29, 6.03, 7.388], [9.034, 8.709, 5.679], [0.013, 8.662, 5.03], [8.076, 6.075, 6.307], [2.578, 8.879, 5.369], [1.52, 6.485, 5.28], [8.101, 0.973, 5.782], [7.885, 7.593, 10.244], [3.289, 8.665, 11.935], [9.372, 7.68, 10.931], [0.756, 4.254, 12.019], [3.565, 8.89, 7.799], [4.25, 2.17, 5.887], [6.703, 9.123, 11.907], [7.948, 1.261, 12.057], [7.114, 4.853, 22.83], [8.46, 5.482, 18.102], [4.402, 5.09, 22.93], [4.625, 7.411, 19.49], [3.045, 4.248, 17.029], [9.114, 4.112, 15.658], [4.191, 3.292, 14.736], [4.519, 1.188, 22.969], [8.426, -0.261, 22.972], [9.403, 2.067, 18.085], [6.934, 3.172, 17.243], [1.542, 7.48, 14.68], [4.521, 8.179, 12.902], [7.184, 6.781, 22.143], [1.62, 3.046, 21.36], [5.48, 6.803, 23.362], [0.2, 2.971, 22.949], [4.507, 5.698, 18.414], [8.983, 7.575, 16.97], [10.568, 2.592, 16.153], [6.735, 6.781, 19.329], [8.803, 7.504, 19.068], [8.383, 0.962, 20.565], [1.365, 3.461, 14.938], [9.776, 8.561, 22.765], [2.821, 6.301, 20.146], [6.39, 4.904, 18.423], [6.331, 5.555, 16.507], [0.188, 0.514, 18.709], [8.242, 7.539, 23.536], [8.529, 5.663, 20.998], [9.392, 4.59, 22.523], [5.909, 1.437, 21.536], [2.605, 9.443, 17.368], [2.933, 1.597, 21.887], [5.112, 4.878, 21.115], [0.702, 9.798, 17.132], [2.548, 4.503, 22.366], [3.197, -0.52, 23.129], [8.701, 8.494, 21.054], [6.604, 3.359, 21.381], [5.37, 8.362, 17.622], [6.476, 8.357, 14.593], [2.21, 3.647, 19.558], [10.475, 6.25, 23.009], [4.392, 8.417, 22.599], [9.961, 5.919, 16.364], [7.401, 1.741, 18.726], [4.849, 3.138, 23.444], [5.71, -0.502, 23.089], [8.237, 2.778, 22.428], [7.891, 3.545, 19.768], [10.566, 6.46, 19.291], [9.674, 4.458, 19.207], [0.387, 4.441, 17.597], [9.603, 1.282, 22.306], [4.174, 0.332, 17.509], [0.424, -0.167, 22.916], [3.624, 8.843, 20.789], [7.163, 4.002, 15.462], [7.046, -0.402, 21.463], [2.216, 5.746, 18.286], [1.306, 6.691, 16.679], [3.095, 6.831, 22.825], [1.906, -0.299, 21.396], [6.09, 5.041, 13.907], [1.512, 6.308, 21.618], [6.017, 8.252, 21.196], [0.5, 1.31, 20.734], [0.213, 4.496, 20.963], [1.054, 8.277, 21.732], [6.287, -0.004, 19.408], [2.967, 7.756, 18.256], [5.761, -0.448, 17.781], [5.471, 2.657, 12.235], [3.687, 10.258, 11.753], [5.015, 7.12, 15.651], [2.837, 4.296, 15.286], [7.137, 0.338, 17.022], [0.176, 10.26, 13.116], [1.409, 1.734, 17.437], [3.492, 2.464, 18.284], [2.532, 2.242, 12.21], [10.008, 1.067, 15.033], [2.0, -0.156, 19.348], [10.542, 6.216, 14.534], [9.247, 9.539, 18.658], [1.932, 8.508, 12.796], [6.536, 1.531, 13.1], [3.055, 8.617, 15.616], [5.652, 0.134, 13.631], [0.106, 8.898, 14.704], [9.116, 9.662, 16.253], [4.885, 3.99, 13.246]]}, "run_times": ["melt and quench of 2 cells with the learned potential PET-MAD, 64 runs (166 atoms): 2,104 to 4,694 s each on 4 vCPUs (AMD EPYC, Intel Xeon).", "r²SCAN relaxation in VASP, 128 runs (166 atoms): 551 to 18,823 s each on 16 vCPUs (AMD EPYC, Intel Xeon).", "HSE06 single point in VASP, 4 runs (166 atoms): 1,430 to 2,333 s each on 16 vCPUs (AMD EPYC, Intel Xeon)."]}